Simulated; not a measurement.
{"formula": "C10H12CoN2O8P2", "space_group": "P-1", "property": "magnetic ground state among collinear orders", "method": {"name": "r²SCAN+rVV10", "program": "dft", "known_error": "On insulators without a U in our tests, it told rightly whether a magnet has a net moment or is an antiferromagnet in 124 of 135, missed measured ordered moments by 0.4 μB on average, and gave an order to 9 of 22 that really have none. Its competing phases and elements may have used any of our builds. Put on one zero, their energies agreed within 0.13 meV per atom in nine of ten, but about one magnetic run in fifty ended in another state."}, "notes": ["The moments are spins alone, and a site's is that within a sphere whose radius is about 0.4 of its atom's shortest bond.", "A label such as N1 counts that element's sites, in the structure's order.", "Without a U, the gap in r²SCAN+rVV10 of a compound with moments on an open d shell can be several times too narrow."], "caution": "Some of these results are doubtful; see the notes after them.", "values": {"magnetic_order": "antiferromagnetic", "kind_of_order_is_decided_in_this_method": true, "net_moment_μB_per_formula_unit": 0.0, "site_moments_μB": {"N1": [0.03, -0.03], "N2": [0.04, -0.04], "Co": [2.52, -2.52], "O2": [0.03, -0.03], "O4": [0.04, -0.04]}, "list_of_orders": [{"order": "spins opposed in all of the Co–Co pairs at 5.22 Å, none at 6.32 Å, none at 7.12 Å and all at 8.84 Å", "energy_meV_per_magnetic_atom": -0.8}, {"order": "spins opposed in all of the Co–Co pairs at 5.22 Å, none at 6.32 Å, none at 7.12 Å and none at 8.84 Å", "energy_meV_per_magnetic_atom": -0.8}, {"order": "the ground state's order (spins opposed in all of the Co–Co pairs at 5.22 Å, all at 6.32 Å, all at 7.12 Å and all at 8.84 Å)", "energy_meV_per_magnetic_atom": -0.8}, {"order": "spins opposed in all of the Co–Co pairs at 5.22 Å, all at 6.32 Å, all at 7.12 Å and none at 8.84 Å", "energy_meV_per_magnetic_atom": -0.8}, {"order": "parallel spins", "energy_meV_per_magnetic_atom": 0}]}, "structure": {"cell": {"a": 9.187, "b": 8.162, "c": 9.818, "alpha": 93.05, "beta": 103.96, "gamma": 100.98}, "sites": [["N", "2i", 0.0815, 0.2255, 0.1661], ["N", "2i", 0.1862, 0.7033, 0.9152], ["H", "2i", 0.1088, 0.6582, 0.2313], ["H", "2i", 0.0714, 0.8439, 0.454], ["H", "2i", 0.0779, 0.2097, 0.8217], ["H", "2i", 0.244, 0.1657, 0.3288], ["H", "2i", 0.3652, 0.5861, 0.283], ["H", "2i", 0.3158, 0.6109, 0.5133], ["H", "2i", 0.3416, 0.2509, 0.6492], ["H", "2i", 0.3146, 0.106, 0.9124], ["H", "2i", 0.3778, 0.6647, 0.8563], ["H", "2i", 0.4039, 0.0867, 0.1742], ["H", "2i", 0.5079, 0.5984, 0.0968], ["H", "2i", 0.489, 0.8407, 0.5084], ["Co", "2i", 0.0612, 0.7292, 0.7132], ["C", "2i", 0.0345, 0.2398, 0.0264], ["C", "2i", 0.1119, 0.7062, 0.0174], ["C", "2i", 0.1721, 0.6621, 0.1514], ["C", "2i", 0.1179, 0.1995, 0.9333], ["C", "2i", 0.2122, 0.174, 0.2161], ["C", "2i", 0.3157, 0.6217, 0.1802], ["C", "2i", 0.2518, 0.1427, -0.0149], ["C", "2i", 0.3241, 0.6646, 0.9434], ["C", "2i", 0.3002, 0.1304, 0.1289], ["C", "2i", 0.3944, 0.6255, 0.0756], ["P", "2i", 0.1717, 0.3994, 0.5778], ["P", "2i", 0.3037, 0.9358, 0.5738], ["O", "2i", 0.0641, 0.2473, 0.4848], ["O", "2i", 0.0966, 0.5054, 0.6569], ["O", "2i", 0.1714, 0.8952, 0.4337], ["O", "2i", 0.2401, 0.907, 0.7001], ["O", "2i", 0.2973, 0.3392, 0.6912], ["O", "2i", 0.254, 0.4976, 0.4738], ["O", "2i", 0.3994, 0.1096, 0.5769], ["O", "2i", 0.4106, 0.8052, 0.5659]], "relaxed_in": "r²SCAN+rVV10", "starting_structure": "a measured one from the Crystallography Open Database"}, "ground_state": {"method": "r²SCAN+rVV10", "program": "dft", "energy_above_hull_meV_per_atom": 145}, "notes_on_the_results": {"notes": ["By their coarse meshes of k-points, the list's energies can be several meV off.", "The lowest orders that were compared lie within 1 meV per magnetic atom of each other, so in this method the crystal would order only below about 10 K, if at all, unless other pairs of spins couple more strongly.", "The crystal's relaxation moved far from the starting structure.", "Its cell's b ends 7% shorter than in the measured structure from which it began. The calculation leaves out thermal and zero-point expansion.", "Spins are opposed in all of the Co–Co pairs at 5.22 Å and in all at 6.32 Å. The spins form alternating (001) layers, 4.0 to 5.4 Å apart.", "This is the lowest state found from 22 collinear starts. The list's distances and energies, per Co, are from rougher runs with fewer k-points, on the structure relaxed from parallel spins. With the full k-points, and relaxed only where that promised a gain, this state lies 0.8 meV per Co below parallel spins. Relaxing this order promised next to no gain, so its structure is the one to which the parallel start relaxed. The list leaves out further states, from −0.8 up."]}}